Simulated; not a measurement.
{"formula": "Cm6TeO12", "space_group": "R-3", "property": "band gap and magnetic moments under pressure", "method": {"name": "r²SCAN, from cells of slightly less and more volume with the shape and atoms relaxed, at 0 K", "program": "dft", "known_error": "In our tests of r²SCAN on nine mostly stiff crystals without moments, the gap's dE/d ln V was on average 1.0 eV from the measured one and its dE/dP 7 meV per GPa, though a soft crystal's error per GPa can be many times that, and those tests say nothing of a magnet's slopes."}, "notes": ["The slopes leave out spin–orbit coupling, which can change them.", "The remaining notes are on the crystal's structure and ground state.", "Nearly all the compounds of Cm from which the hull is built are copies of like elements' compounds, so a missing competing phase is likelier than usual.", "The gap in r²SCAN is typically 20 to 30% too narrow, by our tests.", "With spin–orbit coupling a gap in r²SCAN is usually too narrow, so it needn't be nearer the real one than the gap without.", "r²SCAN can choose the wrong magnetic order, or give one to a crystal that really has none."], "caution": "Some of these results are doubtful; see the notes after them.", "structure": {"cell": {"a": 10.102, "c": 9.637}, "sites": [["Cm", "18f", 0.0456, 0.2554, 0.6456], ["Te", "3a", 0, 0, 0], ["O", "18f", 0.0364, 0.225, 0.4029], ["O", "18f", 0.0404, 0.1801, 0.8909]], "relaxed_in": "r²SCAN", "starting_structure": "a guess, made by putting other elements into another crystal's structure, with its cell estimated from like compounds, by learned potentials and a fit to DFT's volumes"}, "values": {"gap_slope_with_pressure_meV_per_GPa": -4.5, "gap_slope_with_log_volume_eV": 0.63, "least_direct_gap_slope_with_log_volume_eV": 0.55, "log_moment_slope_with_log_volume": 0.06, "hydrostatic_bulk_modulus_GPa": 139}, "ground_state": {"method": "r²SCAN", "program": "dft", "energy_above_hull_meV_per_atom": 0, "band_gap_eV": 1.82, "band_gap_with_spin_orbit_eV": 1.46, "magnetic_order": "antiferromagnetic"}, "notes_on_the_results": {"notes": ["With 2% less and more volume (steps of 0.02 in ln V), and the shape and atoms relaxed, in the same magnetic order, the pressure changes by +2.90 and −2.65 GPa, which is a bulk modulus of 139 GPa. Each 1% of volume changes a by 0.32% and c by 0.36%.", "The r²SCAN gap changes by −9 meV when squeezed and by +16 meV when stretched, so dE/d ln V is 0.63 eV and dE/dP is −4.5 meV per GPa. The two sides differ, so that slope is rough.", "The least direct gap changes by −8 meV when squeezed and by +14 meV when stretched, so its dE/d ln V is 0.55 eV and its dE/dP is −4.0 meV per GPa. The two sides differ, so that slope is rough.", "The integral of the spin density's size, which is 2.19 μB per atom, changes by −0.12% when squeezed and by +0.12% when stretched, so d ln m/d ln V is 0.06.", "A slope of under 1 eV in the volume is within the method's error, so even its sign is unsure.", "The remaining notes are on the crystal's structure and ground state.", "The ground state's band edges weren't searched for again with spin–orbit coupling, so its gap with that may be too wide."]}, "run_times": {"this_property": ["r²SCAN relaxation in a fixed cell, 9 runs (38 atoms, 72 k-points, spin-polarised): from 4.0 min (3 steps) to 26 min (10 steps) on 16 vCPUs, summing to 2.0 h.", "r²SCAN single point with band energies, 3 runs (38 atoms, 72 k-points, bands at 49 k-points, spin-polarised): 2.3 to 4.5 min each on 16 vCPUs, summing to 11 min.", "Together these used 36 vCPU-hours."]}}